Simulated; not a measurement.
{"formula": "BaAuScTe2Se", "space_group": "Cmcm", "property": "spin–orbit splittings at the band edges", "method": {"name": "r²SCAN with spin–orbit coupling", "program": "dft", "known_error": "In our tests on 11 semiconductors with no atom heavier than tellurium, r²SCAN's split-off energies were typically 5% under the measured ones (in Carrier and Wei, arXiv:cond-mat/0403409), while its gaps are usually too narrow, and its spin splittings have had only one test against measurement (Sakano et al., arXiv:1205.3005)."}, "notes": ["The bands, and so the gap, were made self-consistent with spin–orbit coupling, with no atom moved.", "The crystal has an inversion, which with time reversal keeps every level twofold, so no band's spins are split.", "Coordinates of k are in the reciprocal axes of the conventional cell.", "The remaining notes are on the crystal's structure and ground state.", "Without spin–orbit coupling, a narrow gap in r²SCAN+rVV10 of a compound of Sb, Te, Hg or Tl can be too wide as well as too narrow.", "With spin–orbit coupling a gap in r²SCAN+rVV10 is usually too narrow, so it needn't be nearer the real one than the gap without."], "caution": "Some of these results are doubtful; see the notes after them.", "values": {"r²SCAN_gap_without_the_coupling_eV": 0.63, "r²SCAN_gap_with_the_coupling_eV": 0.52, "valence_top_at": "Γ", "conduction_bottom_at": "zone-boundary point k = (0, 1, 0)", "valence_spin_splitting_meV": 0, "valence_spin_splitting_coefficient_α_eV_Å": 0, "conduction_spin_splitting_meV": 0, "conduction_spin_splitting_coefficient_α_eV_Å": 0}, "structure": {"cell": {"a": 4.304, "b": 14.514, "c": 10.797}, "sites": [["Ba", "4c", 0, 0.2558, 0.25], ["Au", "4c", 0, 0.5339, 0.25], ["Sc", "4a", 0, 0, 0], ["Te", "8f", 0, 0.3625, 0.5425], ["Se", "4c", 0, 0.9284, 0.25]], "relaxed_in": "r²SCAN+rVV10", "starting_structure": "a calculated one from the Open Quantum Materials Database"}, "ground_state": {"method": "r²SCAN+rVV10", "program": "dft", "energy_above_hull_meV_per_atom": 84, "magnetic_order": "none"}, "notes_on_the_results": {"notes": ["Without the coupling, the valence edge at Γ has three levels within 348 meV. With it, the second pair of levels there lies 243 meV lower than the first, and the third 649 meV lower. The closest fit to one threefold level has a split-off energy of 470 meV. That doesn't count as a value, since levels so far apart may be unrelated, and fit by chance.", "Without the coupling, the conduction edge isn't a threefold level that lies clear of the other bands, so it gets no split-off energy."]}, "run_times": {"this_property": ["r²SCAN single point, 2 runs (12 atoms): 12 s (48 k-points) and 18 s (120 k-points) on 4 vCPUs (AMD EPYC).", "r²SCAN single point with band energies (12 atoms, 80 k-points, bands at 99 k-points): 11 s on 16 vCPUs (AMD EPYC).", "r²SCAN single point with band energies (12 atoms, 80 k-points, bands at 8 k-points): 16 s on 4 vCPUs (AMD EPYC).", "r²SCAN+SOC single point with band energies (12 atoms, 81 k-points, with a search for the band edges over many further k-points): 21 s on 16 vCPUs (AMD EPYC).", "Together these used 12 vCPU-minutes."]}}